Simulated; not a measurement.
{"material": "amorphous SiO₂/largely crystalline HfO₂ with an oxide layer of 75% V and 25% Ge", "family": "dipole layers between amorphous silica and largely crystalline hafnia", "design": {"dopant": "Ge", "codopant": "V", "share": 75}, "added_cations_1e14_per_cm2": {"Ge": 1.81, "V": 5.44}, "method": "Learned potentials made this structure. NEP89 quenched the two films, and PET-MAD relaxed them, and then, with every mass set to 25 u, melted the middle of the stack at 5000 K, held it at 3200 K for 4.5 ps, cooled it to 1400 K in 9 ps and then to 100 K, and relaxed it. r²SCAN at 500 eV (PAW, Γ point, dipole correction) then relaxed it for up to 12 steps, towards 0.12 eV/Å. Atoms tagged 0 stayed where the potentials put them, and those tagged 2 moved as one body. The undoped stacks' and crystalline oxides' values were calculated beforehand in the DFT code, with the same PAW files. A threshold shift is the vacuum step of a blank, which is the same stack with a layer of HfO₂, less this stack's.", "check_against_measurements": "This method missed its check: for six elements, differences between mean shifts were 0.32 V off, where 0.25 was allowed and predicting no change gives 0.44. That supports a large change's direction, and not its size. The other quantities are unchecked. No measured shift was compared for Ge. No measured shift was compared for V.", "limits": "There is no silicon channel, gate metal or fixed charge, and the layer was put at the interface by hand. The potentials have no explicit long-range electrostatics. PET-MAD's energies favour large dipoles more than r²SCAN's do, so it probably exaggerates differences between layers. The slab's free faces can set its gap. The melt's height is fixed by an assumed volume for each oxide, which the added thickness mostly repeats.", "note": "This is one small glass. Its step scatters from glass to glass by 0.6 to 1.2 V, depending on the layer, so only the mean of many is a prediction. A state's shares are as the DFT code divides it among the atoms, and another division would give other shares.", "zero_of_the_shifts": "The blank only adds HfO₂ to HfO₂, which should shift nothing, yet its vacuum step lies 0.26 ± 0.05 V from that of the stack with no layer, for an unknown cause. So the zero of these shifts is unsure by about that much, and those from the blank were mostly more negative than the measured ones.", "threshold_shift_of_all_cells_V": {"mean": -0.283, "standard_error": 0.065, "cells": 126, "mean_from_the_stack_with_no_layer": -0.012}, "r2SCAN": {"vacuum_step_hafnia_less_silica_eV": -0.812, "slab_gap_eV": 1.316, "highest_filled_state_shares": {"O": 0.96, "Si": 0.0, "Hf": 0.04, "V": 0.0, "Ge": 0.0}, "lowest_empty_state_shares": {"O": 0.26, "Si": 0.0, "Hf": 0.02, "V": 0.72, "Ge": 0.0}, "threshold_shift_V": -1.05, "largest_force_left_eV_per_angstrom": 0.094, "dopants": {"Ge": {"effective_coordination_number": 3.93, "oxygen_bond_angstrom": 1.759, "share_of_its_oxygens_on_Si": 0.0, "share_of_its_oxygens_on_Hf": 0.88}, "V": {"effective_coordination_number": 3.85, "oxygen_bond_angstrom": 1.743, "share_of_its_oxygens_on_Si": 0.05, "share_of_its_oxygens_on_Hf": 0.64}}, "Si_O_Si_bridges": 47, "oxygens_on_one_Si": 2, "O_O_bonds": 0}, "structure_from_the_learned_potentials": {"cell_angstrom": [10.5, 10.5, 30.0], "elements": "O O O O Si O Si O O O O O Si O O Si Si Si O Si Si O O O Si O Si O O Si O O O Si O O O O O Si Si O O Si O O O O O Si Si O O O O O O Si Si O Si O O O Si Si O O Si O O Si O Hf Hf O O O O O O O O O O O O Hf O O Hf Hf O O O Hf Hf O O Hf O Hf Hf O Hf Hf Hf Hf O O Hf O Hf O O O O O O O O O O Hf O O O O Hf Hf Hf Hf O O O O Hf O Hf O O Hf O O O O O V O O O O V O V O Ge V O O O O Ge O O O O V O V O", "tags": "010011110010000101000110111100010010000011101100100010111111000110101101212112222211122112221222111211121121112222121111211121222112122222212111111111111111111111111111111", "positions_angstrom": [[7.958, 3.794, 7.762], [6.071, 8.397, 10.116], [5.118, 6.359, 5.462], [9.864, 5.05, 6.211], [2.836, 9.827, 9.641], [0.852, 2.96, 9.963], [3.497, 4.078, 11.126], [6.215, 9.858, 12.19], [9.252, 0.925, 7.913], [0.346, 1.408, 5.78], [4.997, 3.958, 11.695], [6.62, 9.999, 7.776], [1.799, 3.466, 8.724], [5.679, 4.941, 7.551], [5.818, 0.955, 5.603], [1.258, 8.287, 11.672], [1.825, 1.175, 6.458], [5.836, 8.327, 11.722], [1.164, 7.209, 6.669], [4.845, 2.131, 6.153], [5.746, 4.946, 5.918], [6.535, 3.434, 9.785], [6.705, 2.014, 12.009], [1.703, 10.051, 6.463], [1.614, 1.948, 11.004], [4.423, 7.83, 12.296], [8.0, 6.123, 11.875], [7.568, 4.568, 11.872], [5.318, 7.782, 7.791], [0.31, 5.913, 7.243], [3.46, 8.271, 6.117], [2.694, 2.846, 11.804], [8.858, 8.914, 8.942], [5.643, 9.071, 8.725], [2.542, 9.019, 11.0], [2.117, 8.838, 8.542], [7.311, 4.863, 5.453], [4.976, 3.59, 5.402], [1.847, 2.175, 7.746], [2.095, 8.552, 6.943], [9.536, 7.514, 9.537], [0.255, 9.304, 12.438], [7.554, 0.443, 10.083], [9.296, 1.217, 6.284], [8.941, 6.352, 13.204], [3.209, 3.908, 9.497], [4.357, 10.012, 9.043], [9.771, 6.56, 8.268], [8.559, 6.614, 10.462], [6.4, 3.652, 8.234], [5.002, 7.804, 6.191], [8.697, 2.614, 5.708], [0.373, 7.672, 10.448], [8.28, 0.032, 5.734], [10.097, 0.189, 10.262], [8.644, 0.347, 12.491], [3.107, 5.546, 11.656], [8.878, 0.017, 9.207], [7.24, 0.53, 11.691], [1.882, 7.352, 12.824], [6.719, 10.214, 6.138], [3.318, 1.574, 5.88], [5.481, 2.404, 7.664], [0.653, 1.378, 12.186], [10.124, 0.168, 11.887], [8.514, 4.124, 6.265], [2.342, 0.82, 10.058], [6.064, 8.851, 5.514], [6.481, 3.482, 11.376], [3.613, 6.734, 17.12], [1.253, 4.799, 7.975], [3.37, 6.677, 12.812], [6.275, 2.468, 22.775], [5.906, 2.518, 20.159], [7.74, 2.466, 24.167], [6.466, 2.383, 18.047], [6.614, 5.246, 18.046], [1.022, 5.968, 22.778], [1.022, 9.473, 22.774], [1.024, 2.471, 22.784], [8.998, 9.481, 22.577], [3.786, 7.722, 24.534], [1.134, 1.948, 16.78], [3.866, 6.132, 14.249], [8.187, 3.717, 16.427], [6.592, 4.214, 24.597], [3.749, 9.482, 22.578], [8.069, 0.573, 17.854], [5.17, 3.83, 15.949], [3.784, 4.22, 24.544], [5.162, 7.716, 23.068], [7.744, 5.965, 24.166], [7.802, 3.417, 19.943], [1.347, 7.721, 24.587], [9.0, 2.469, 22.585], [5.156, 0.718, 23.067], [2.674, 1.867, 20.789], [5.052, 8.084, 20.971], [9.841, 10.201, 18.56], [10.406, 0.721, 23.069], [5.178, 0.712, 20.911], [5.985, 9.541, 19.869], [3.131, 8.698, 20.638], [6.597, 7.716, 24.593], [0.394, 6.227, 20.02], [0.081, 9.023, 16.965], [7.744, 9.47, 24.164], [9.784, 2.617, 20.2], [4.173, 8.986, 18.896], [10.229, 0.803, 20.985], [2.494, 5.968, 24.164], [6.271, 9.468, 22.778], [2.493, 2.47, 24.172], [9.032, 4.22, 24.541], [9.06, 5.284, 18.493], [1.34, 0.718, 24.596], [0.088, 4.476, 16.25], [1.338, 2.535, 19.459], [10.149, 7.869, 20.937], [5.19, 4.018, 20.988], [9.031, 0.718, 24.542], [3.812, 1.606, 16.965], [10.494, 4.36, 20.885], [7.83, 7.162, 17.927], [6.589, 0.718, 24.593], [3.885, 2.367, 19.342], [3.782, 0.721, 24.54], [1.344, 4.222, 24.599], [10.409, 7.721, 23.065], [4.901, 5.806, 15.911], [6.238, 9.405, 15.978], [10.408, 4.218, 23.073], [7.631, 8.316, 19.644], [8.999, 5.971, 22.581], [9.036, 7.722, 24.534], [3.752, 5.966, 22.581], [2.493, 9.473, 24.162], [3.749, 2.473, 22.586], [5.156, 4.215, 23.072], [2.574, 1.308, 14.425], [6.273, 5.964, 22.782], [9.246, 9.568, 20.402], [9.939, 7.471, 18.286], [6.178, 7.448, 16.798], [9.313, 2.455, 18.245], [1.191, 5.655, 18.275], [8.95, 1.216, 16.151], [7.926, 6.832, 14.586], [0.753, 7.229, 16.049], [7.675, 0.461, 19.961], [8.754, 6.572, 16.124], [4.279, 9.201, 15.977], [1.156, 1.233, 15.106], [6.794, 7.134, 12.217], [0.12, 5.991, 17.001], [0.576, 10.121, 15.321], [3.461, 8.451, 17.324], [7.829, 4.085, 18.176], [10.401, 2.502, 14.648], [2.356, 0.031, 20.528], [2.865, 3.998, 17.409], [8.27, 9.154, 16.918], [5.42, 2.228, 16.531], [1.883, 9.076, 17.722], [6.288, 0.958, 15.709], [7.347, 8.434, 14.519], [6.228, 10.131, 17.958], [9.688, 2.762, 16.222], [6.622, 5.823, 14.687], [2.602, 2.533, 17.867], [2.084, 7.104, 20.392]]}, "structure_after_r2SCAN": {"cell_angstrom": [10.5, 10.5, 30.0], "elements": "O O O O Si O Si O O O O O Si O O Si Si Si O Si Si O O O Si O Si O O Si O O O Si O O O O O Si Si O O Si O O O O O Si Si O O O O O O Si Si O Si O O O Si Si O O Si O O Si O Hf Hf O O O O O O O O O O O O Hf O O Hf Hf O O O Hf Hf O O Hf O Hf Hf O Hf Hf Hf Hf O O Hf O Hf O O O O O O O O O O Hf O O O O Hf Hf Hf Hf O O O O Hf O Hf O O Hf O O O O O V O O O O V O V O Ge V O O O O Ge O O O O V O V O", "tags": "010011110010000101000110111100010010000011101100100010111111000110101101212112222211122112221222111211121121112222121111211121222112122222212111111111111111111111111111111", "positions_angstrom": [[7.958, 3.794, 7.762], [6.118, 8.436, 10.108], [5.118, 6.359, 5.462], [9.864, 5.05, 6.211], [2.827, 9.85, 9.636], [0.853, 2.956, 9.962], [3.492, 4.146, 11.119], [6.229, 9.932, 12.163], [9.252, 0.925, 7.913], [0.346, 1.408, 5.78], [4.989, 4.013, 11.687], [6.62, 9.999, 7.776], [1.799, 3.466, 8.724], [5.679, 4.941, 7.551], [5.818, 0.955, 5.603], [1.213, 8.301, 11.671], [1.825, 1.175, 6.458], [5.842, 8.404, 11.704], [1.164, 7.209, 6.669], [4.845, 2.131, 6.153], [5.746, 4.946, 5.918], [6.538, 3.48, 9.789], [6.707, 2.075, 12.002], [1.703, 10.051, 6.463], [1.648, 1.972, 11.006], [4.398, 7.942, 12.213], [7.974, 6.188, 11.878], [7.548, 4.633, 11.9], [5.318, 7.782, 7.791], [0.31, 5.913, 7.243], [3.46, 8.271, 6.117], [2.679, 2.923, 11.804], [8.858, 8.914, 8.942], [5.643, 9.071, 8.725], [2.458, 9.086, 10.998], [2.117, 8.838, 8.542], [7.311, 4.863, 5.453], [4.976, 3.59, 5.402], [1.847, 2.175, 7.746], [2.095, 8.552, 6.943], [9.521, 7.512, 9.536], [0.18, 9.288, 12.436], [7.585, 0.486, 10.076], [9.296, 1.217, 6.284], [8.96, 6.482, 13.158], [3.2, 3.938, 9.496], [4.357, 10.012, 9.043], [9.771, 6.56, 8.268], [8.496, 6.653, 10.442], [6.4, 3.652, 8.234], [5.002, 7.804, 6.191], [8.697, 2.614, 5.708], [0.35, 7.642, 10.458], [8.28, 0.032, 5.734], [10.123, 0.194, 10.263], [8.666, 0.442, 12.474], [3.128, 5.628, 11.632], [8.897, 0.021, 9.211], [7.26, 0.602, 11.676], [1.877, 7.399, 12.822], [6.719, 10.214, 6.138], [3.318, 1.574, 5.88], [5.481, 2.404, 7.664], [0.715, 1.359, 12.195], [10.138, 0.188, 11.89], [8.514, 4.124, 6.265], [2.396, 0.869, 10.049], [6.064, 8.851, 5.514], [6.473, 3.543, 11.379], [3.675, 7.126, 17.038], [1.253, 4.799, 7.975], [3.384, 6.776, 12.779], [6.318, 2.895, 22.647], [5.992, 2.929, 20.052], [7.782, 2.892, 24.04], [6.558, 2.73, 17.928], [6.648, 5.559, 17.846], [1.064, 6.395, 22.65], [1.065, 9.899, 22.647], [1.067, 2.898, 22.657], [9.04, 9.908, 22.449], [3.829, 8.149, 24.406], [1.209, 2.267, 16.648], [3.927, 6.305, 14.218], [8.258, 4.072, 16.274], [6.635, 4.64, 24.469], [3.792, 9.909, 22.45], [8.12, 0.943, 17.711], [5.248, 4.114, 15.834], [3.827, 4.647, 24.416], [5.205, 8.143, 22.94], [7.787, 6.392, 24.038], [7.883, 3.799, 19.806], [1.39, 8.148, 24.459], [9.043, 2.896, 22.458], [5.199, 1.145, 22.939], [2.752, 2.336, 20.648], [5.082, 8.519, 20.846], [9.882, 10.563, 18.42], [10.449, 1.148, 22.942], [5.23, 1.132, 20.778], [6.03, 9.939, 19.732], [3.171, 9.156, 20.515], [6.64, 8.143, 24.465], [0.464, 6.651, 19.931], [0.134, 9.391, 16.802], [7.787, 9.896, 24.036], [9.864, 3.036, 20.05], [4.201, 9.418, 18.769], [10.262, 1.225, 20.848], [2.537, 6.395, 24.036], [6.314, 9.894, 22.65], [2.536, 2.896, 24.044], [9.075, 4.647, 24.413], [9.086, 5.663, 18.393], [1.383, 1.145, 24.468], [0.156, 4.831, 16.204], [1.407, 2.953, 19.302], [10.194, 8.292, 20.804], [5.267, 4.434, 20.854], [9.074, 1.144, 24.414], [3.891, 1.922, 16.884], [10.56, 4.769, 20.762], [7.902, 7.52, 17.834], [6.632, 1.145, 24.465], [3.952, 2.82, 19.198], [3.825, 1.148, 24.412], [1.386, 4.649, 24.471], [10.452, 8.148, 22.937], [4.958, 6.088, 15.906], [6.326, 9.716, 15.843], [10.451, 4.644, 22.945], [7.683, 8.711, 19.51], [9.042, 6.398, 22.453], [9.079, 8.149, 24.406], [3.794, 6.393, 22.453], [2.536, 9.9, 24.034], [3.792, 2.9, 22.458], [5.199, 4.641, 22.944], [2.68, 1.644, 14.362], [6.316, 6.391, 22.654], [9.287, 9.99, 20.28], [10.022, 7.82, 18.158], [6.253, 7.788, 16.705], [9.374, 2.858, 18.093], [1.274, 6.025, 18.208], [9.087, 1.559, 16.024], [7.977, 7.087, 14.523], [0.841, 7.588, 15.941], [7.712, 0.848, 19.822], [8.851, 6.923, 16.032], [4.366, 9.556, 15.851], [1.231, 1.577, 14.973], [6.77, 7.202, 12.234], [0.219, 6.368, 16.922], [0.634, 10.462, 15.15], [3.513, 8.845, 17.2], [7.897, 4.432, 18.016], [10.525, 2.898, 14.52], [2.421, 0.505, 20.398], [2.937, 4.349, 17.189], [8.339, 9.499, 16.772], [5.499, 2.529, 16.429], [1.93, 9.492, 17.556], [6.425, 1.286, 15.619], [7.425, 8.691, 14.389], [6.302, 10.471, 17.813], [9.78, 3.127, 16.085], [6.668, 6.093, 14.696], [2.673, 2.899, 17.72], [2.138, 7.559, 20.267]]}, "run_times": ["melt and quench of 2 cells with the learned potential PET-MAD, 64 runs (171 atoms): 2,425 to 5,981 s each on 4 vCPUs (AMD EPYC, Intel Xeon).", "r²SCAN relaxation, 128 runs (171 atoms): 120 to 1,253 s each on 16 vCPUs (AMD EPYC, Intel Xeon).", "HSE06 single point, 4 runs (171 atoms): 640 to 1,909 s each on 16 vCPUs (AMD EPYC, Intel Xeon)."]}